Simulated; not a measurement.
{"material": "amorphous Mo₆₄Nb₃₆", "nominal_atomic_percent": {"Mo": 64.0, "Nb": 36.0}, "how_its_cells_were_made": "The learned potential PET-MAD-S 1.6 cooled 6 melts of about 100 atoms (starting temperature 2100 to 2300 K) at 17 to 170 K/ps, with its pressure corrected to DFT's, to 45% of their starting temperature, and then to 300 K in a few ps. VASP, in r²SCAN at one k-point, without spin, then relaxed each glass's atoms and volume at 0 K. So fast a quench leaves more disorder than a real glass has, and the composition may really crystallise or unmix.", "remarks": ["Some of these results are doubtful; see the notes after them."], "cells": 5, "density": {"method": "The volume that VASP's r²SCAN gave after the learned potential's quench.", "known_error": "Against 31 measured amorphous metals it was 3% high on average, and its root-mean-square error in a change was 9%.", "g_per_cm3": 9.27}, "resistivity": {"method": "Calculated by the Kubo–Greenwood formula, in r²SCAN without spin, by our plane-wave PAW DFT code, at 500 eV on a shifted 3×3×3 mesh. The formula's delta function is broadened to a half-width of 0.1 eV at 1/e of its height. The cells' conductivities are averaged over the axes and then over the cells. The structure is VASP's relaxed one, with no thermal motion, so the temperature enters only by the Fermi function. Spin–orbit coupling, localisation beyond the cell, and a real sample's impurities, voids and surfaces are left out.", "known_error": "It narrowly missed our bar on 93 measured amorphous metals with under 40% of Mn, Fe and Co. It was about 10% low on average, and the root-mean-square error of the logarithm was 26% (32% among films), against 53% for one constant. By a split made afterwards, the 71 that are based on transition metals give 21% against 28%, with 83% of clearly different pairs in the right order, where our bar is 85%. All ten that measure over 300 µΩ cm came out at 0.4 to 0.7 of that. Only one of the 93 held nitrogen, and none was a boride or phosphide of an early transition metal.", "numerical_tests": "In tests on other cells, a 4×4×4 mesh moved seven resistivities by −2 to +7%. In PBEsol, 200 atoms moved three glasses' by about 1%, and raised a better conductor's by 19%. Our own sum on VASP's matrix elements agreed within 3% in three cells, in r²SCAN and PBEsol.", "at_300_k_microohm_cm": 104.0, "its_standard_error_over_the_cells": 1.0, "by_cell_microohm_cm": {"1": 103.0, "2": 107.0, "3": 105.0, "4": 101.0, "5": 103.0}, "at_other_broadenings_microohm_cm": {"0.05 eV": 107.0, "0.2 eV": 102.0, "0.4 eV": 99.7}, "notes_on_the_results": {"cautions": ["Among the checked alloys that were calculated at 100 to 200 µΩ cm, one constant did as well as this method (22%), so a small difference from another such alloy may not be real."]}}, "thermal_conductivity": {"method": "The electrons' part is from the same Kubo–Greenwood sums, in r²SCAN without spin, by our plane-wave PAW DFT code. The vibrations' part is by the harmonic theory of Allen and Feldman, in r²SCAN without spin, by our plane-wave PAW DFT code. That relaxed the atoms of cells 1 and 2 again, and found the force constants by perturbation theory, at 500 eV and Γ with the levels smeared by 0.2 eV. They were interpolated to 4×4×4 wavevectors, and the theory's delta function was given a standard deviation of 0.54 meV. The structure is frozen at every temperature. Anharmonicity and the long free paths of sound waves are left out.", "known_error": "It failed our check on 17 totals from laboratories, with a root-mean-square error of the logarithm of 44%, against 42% for a guess from one resistivity for all. Without one paper's three Fe–Sn films, whose values are indirect, those are 27 and 39%. By a split made afterwards, the seven non-magnetic ones, all bulk glasses of Zr or Pd, give 9 and 15%, but are too few to judge by. The electrons' part has the resistivity's error. In five non-magnetic glasses the vibrations' part was 0.4 to 0.8 of what the measured total leaves after the Wiedemann–Franz law. Only room temperature was compared.", "total_at_300_k_w_per_m_k": 7.94, "electrons_part_at_300_k_w_per_m_k": 7.1, "their_lorenz_number_v2_per_k2": 2.46e-08, "vibrations_part_at_300_k_w_per_m_k": 0.83, "total_by_temperature_w_per_m_k": {"100 K": 2.99, "150 K": 4.28, "200 K": 5.51, "250 K": 6.73, "300 K": 7.94, "400 K": 10.4, "500 K": 12.8, "600 K": 15.3}}, "thermopower": {"method": "The same Kubo–Greenwood sums, in r²SCAN without spin, by our plane-wave PAW DFT code.", "known_error": "It isn't converged in the mesh or the broadening, and halving or doubling that flipped its sign in about a third of 270 alloys. In three papers' nine glasses, eight of them based on Ca or Ga, its sign was right, and its root-mean-square error was 4 µV/K, against 6 for guessing zero. It didn't follow their changes with composition.", "at_300_k_microvolt_per_k": 0.9, "its_standard_error_over_the_cells": 1.0, "at_other_broadenings_microvolt_per_k": {"0.05 eV": 0.6, "0.2 eV": 1.1}}, "density_of_states": {"method": "Our sums over the same levels, in r²SCAN without spin, by our plane-wave PAW DFT code, each broadened by exp(−x²/s²) with s = 0.15 eV, and counting both spins.", "known_error": "It wasn't checked against measurements. A measured Sommerfeld coefficient is larger than the bare one, by the electrons' coupling to vibrations and spins.", "at_the_fermi_level_per_ev_and_atom": 0.87, "bare_sommerfeld_coefficient_mj_per_k2_and_mole_of_atoms": 2.0, "by_depth_below_the_fermi_level_per_ev_and_atom": {"0.5 eV": 1.01, "1 eV": 1.11, "1.5 eV": 1.2, "2 eV": 1.35, "2.5 eV": 1.39, "3 eV": 1.15, "3.5 eV": 1.0, "4 eV": 1.27, "4.5 eV": 1.0, "5 eV": 0.19, "5.5 eV": 0.13, "6 eV": 0.06, "6.5 eV": 0.05, "7 eV": 0.0, "7.5 eV": 0.0, "8 eV": 0.0}}, "thermodynamics": {"method": "Our harmonic sums over the modes of cells 1 and 2, in r²SCAN without spin, by our plane-wave PAW DFT code, at constant volume and with no part for electrons or spins.", "known_error": "They weren't checked against measurements. They leave out anharmonicity, expansion, the glass transition and the configurational entropy.", "heat_capacity_j_per_g_k": {"100 K": 0.17, "150 K": 0.213, "200 K": 0.233, "250 K": 0.243, "300 K": 0.249, "400 K": 0.255, "500 K": 0.258, "600 K": 0.259}, "vibrational_entropy_at_300_k_j_per_k_and_mole_of_atoms": 34.1, "zero_point_energy_mev_per_atom": 30.1}, "notes_on_the_results": {"remarks": ["3 of the 6 melts showed Bragg peaks at first, and ended amorphous only when cooled again, faster.", "1 of the 6 melts ended with crystallites or stacked layers, and is left out."]}, "run_times": ["r²SCAN ground state and Kubo–Greenwood sums in our DFT code, 5 runs (100 atoms): 335 to 365 s each on 16 vCPUs (AMD EPYC).", "r²SCAN relaxation, perturbation theory and Allen–Feldman sums in our DFT code, 2 runs (100 atoms): 931 to 1,036 s each on 16 vCPUs (AMD EPYC)."]}